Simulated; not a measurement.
{"formula": "FeGeO3", "space_group": "C2/c", "property": "refractive index and optical absorption", "method": {"name": "r²SCAN+U by independent particles, moved to HSE06's gap, without excitons, local fields, phonons or spin–orbit coupling", "program": "dft", "known_error": "We have no test on magnets, and in our tests on 54 other crystals with direct gaps over 1.2 eV, it missed the refractive index measured below the gap by 3% on average."}, "notes": ["In a magnet one shift for all transitions is crude, and those within an ion's own shell, which colour many such crystals, are missing.", "The onsets share the error of HSE06's gap. In our tests on 44 magnetic insulators of 3d metals, HSE06 missed the measured gap, mostly an edge of absorption, by 0.7 eV on average, and was usually too wide.", "The remaining notes are on the crystal's structure and ground state.", "A crystal with this formula and space group has been made, but this one began from another, predicted structure, and needn't have the same arrangement of atoms.", "In our tests on oxides, the gap in r²SCAN with a U missed measured ones by 0.5 eV on average, and was about as often too wide as too narrow.", "r²SCAN+U can choose the wrong magnetic order, or give one to a crystal that really has none."], "caution": "Some of these results are doubtful; see the notes after them.", "structure": {"cell": {"a": 10.421, "b": 9.14, "c": 5.592, "beta": 111.78}, "sites": [["Fe", "4e", 0, 0.0933, 0.25], ["Fe", "4e", 0, 0.7342, 0.25], ["Ge", "8f", 0.2089, 0.4087, 0.2066], ["O", "8f", 0.1118, 0.09, 0.6607], ["O", "8f", 0.1158, 0.2471, 0.1402], ["O", "8f", 0.1441, 0.4703, 0.8805]], "relaxed_in": "r²SCAN+U (U = 2.5 eV on Fe)", "starting_structure": "a calculated one from the Alexandria database"}, "values": {"refractive_index_at_long_wavelengths": 1.86, "electronic_permittivity": 3.44, "refractive_index_at_589_nm": 1.9, "refractive_index_at_589_nm_by_polarisation": {"at 17° from c": 1.87, "along b": 1.89, "at 39° from a": 1.94}, "birefringence_at_long_wavelengths": 0.061, "birefringence_at_589_nm": 0.066, "abbe_number": null, "onset_of_direct_absorption_at_1_per_μm_eV": 3.6, "onset_above_band_gap_eV": 1.67, "onset_of_direct_absorption_at_10_per_μm_eV": 4.93, "direct_absorption_at_589_nm_per_μm": 0.014, "efficiency_of_an_ideal_solar_cell_0.5_μm_thick_by_direct_absorption_percent": 2.4}, "ground_state": {"method": "r²SCAN+U", "program": "dft", "energy_above_hull_meV_per_atom": 39, "magnetic_order": "antiferromagnetic"}, "notes_on_the_results": {"notes": ["Every transition is moved up by 0.55 eV, which makes the least direct gap 1.94 eV, as in HSE06. That is also its band gap, to within 0.02 eV.", "The transition across r²SCAN+U's least direct gap is forbidden or nearly so: its Kane energy 2|p|²/m is under 0.01 eV. The first transition at that point whose mean Kane energy is 1 eV or more lies 2.56 eV higher.", "Direct absorption that is under 1 per μm, but can still matter in a thick piece, begins at the least direct gap of 1.94 eV.", "Some polarisation reaches 1 per μm at 3.56 eV, and at 3.73 eV all of them do, a spread of 0.17 eV. The first polarisation lies along b and the last nearly perpendicular to the bc plane, 90° apart.", "Up to 9 eV, the mean ε₂, smoothed by 0.1 eV, has a peak of 2.8 at 8.3 eV.", "Light of 589 nm lies above the direct gap, so the index there is the real part of a complex one, which we haven't tested and which can change fast with the wavelength. The mean index rises by 0.0319 from 656 to 486 nm, for an Abbe number of 28.2, which doesn't count, since the crystal absorbs at or near those wavelengths.", "Sunlight (AM1.5G) offers 16.1 mA/cm² above the band gap of 1.93 eV, of which a film 500 nm thick on a mirror, with no reflection at its front, absorbs 1.7. With only the radiative loss of a perfect absorber with that gap, a film's efficiency would be 2.4%.", "The remaining notes are on the crystal's structure and ground state.", "Another structure of this formula, a measured one (COD 9016139) in space group C2/c too but with its atoms arranged differently, lies 31 meV per atom below the crystal."]}, "run_times": {"this_property": ["HSE06 single point with band energies (40 atoms, 16 k-points, bands at 4 k-points, spin-polarised): 75 s on 32 vCPUs (AMD EPYC).", "r²SCAN+U single point with independent-particle optics (40 atoms, 72 k-points, 343 bands, k·p interpolation between the k-points, spin-polarised): 3.5 min on 16 vCPUs (AMD EPYC).", "r²SCAN+U single point with independent-particle optics (40 atoms, 72 k-points, 1 k-point for the optics, 90 empty bands, spin-polarised): 3.3 min on 16 vCPUs (AMD EPYC).", "Together these used 2.5 vCPU-hours."]}}